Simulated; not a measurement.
{"formula": "CoTcO4Br", "space_group": "P-1", "property": "band gap", "method": {"name": "HSE06, without phonons or spin–orbit coupling", "program": "dft", "known_error": "In our tests on 44 magnetic insulators of 3d metals, HSE06 missed the measured gap, mostly an edge of absorption, by 0.7 eV on average, and was usually too wide."}, "notes": ["Whether the gap is direct is judged in the zone of the magnetic cell, which is twice as large as the crystal's primitive cell and folds its bands.", "The remaining notes are on the crystal's structure and ground state.", "r²SCAN+U+rVV10 can choose the wrong magnetic order, or give one to a crystal that really has none.", "With a U, an order of the d orbitals can distort a crystal far more than it really does."], "caution": "The crystal's structure or ground state is in some doubt; see the notes after the results.", "values": {"band_gap_eV": 2.17, "gap_type": "indirect, but nearly direct", "least_direct_gap_eV": 2.19, "sizes_of_the_largest_moments_within_atomic_spheres_μB": {"Co": 2.57}}, "structure": {"cell": {"a": 6.015, "b": 6.23, "c": 6.847, "alpha": 103.81, "beta": 109.15, "gamma": 98.05}, "sites": [["Co", "2i", 0.1766, 0.3883, 0.3859], ["Tc", "2i", 0.1783, 0.2369, 0.8405], ["O", "2i", 0.0296, 0.9566, 0.7116], ["O", "2i", 0.0984, 0.4048, 0.6646], ["O", "2i", 0.1048, 0.3329, 0.063], ["O", "2i", 0.4774, 0.2551, 0.9212], ["Br", "2i", 0.4586, 0.7697, 0.5733]], "relaxed_in": "r²SCAN+U+rVV10 (U = 2.3 eV on Co)", "starting_structure": "a calculated one from the Alexandria database"}, "ground_state": {"method": "r²SCAN+U+rVV10", "program": "dft", "energy_above_hull_meV_per_atom": 30, "band_gap_eV": 1.53, "magnetic_order": "antiferromagnetic", "kind_of_order_is_decided_in_this_method": false}, "notes_on_the_results": {"notes": ["The remaining notes are on the crystal's structure and ground state.", "The crystal's relaxation began in space group C2/m with 14 atoms in the primitive cell, and didn't keep that symmetry.", "The magnetic order is undecided, since the lowest states are too close to rank with confidence.", "The gap depends on the order: in r²SCAN+U+rVV10 and on the same k-points, another state, with a net moment of 3.0 μB per formula unit, has a gap that is 0.22 eV narrower."]}, "run_times": {"this_property": ["HSE06 single point with band energies (28 atoms, 18 k-points, bands at 8 k-points, spin-polarised): 3.4 min on 16 vCPUs (Intel Xeon)."]}}